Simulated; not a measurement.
{"formula": "PrBi2O4Br", "space_group": "P4/mmm", "property": "lattice thermal conductivity", "of": {"temperature_K": 300}, "method": {"name": "the phonons' Boltzmann equation with three-phonon, four-phonon and isotope scattering, and wave-like tunnelling between branches, on forces from r²SCAN", "program": "Our DFT code, phono3py 4.13 and FourPhonon 1.3, with our own scripts for the force constants", "known_error": "In our test of r²SCAN near 300 K on 44 crystals that are bonded in three dimensions, it lay typically 13% above single crystals' measured values and 50% above polycrystals', and one in ten was off by a factor of 2."}, "notes": ["The conductivity is a mean over directions, for the perfect lattice as it is at 0 K, whether or not that survives to this temperature.", "The force constants were fitted to the forces in 90 randomly displaced supercells, with Born charges found by perturbation theory in our DFT code with r²SCAN.", "The strongest bonds set the cubic forces' share, which says little of a loosely held atom.", "The carriers' medians are weighted by the heat that each mode carries, and that of the free path needn't be the product of the other two. These medians follow whichever modes still carry the heat, so more scattering can raise them.", "The carriers' speed along a direction is only its part that way, and the figures that name no direction are of the mean.", "Branches are counted from the lowest at each wavevector.", "The phonons' mesh has 1,125 wavevectors, and a listed mode's share of the heat is that of all its equivalent wavevectors together. The modes nearest Γ also stand for the longer waves that the mesh misses, so their shares, and those of the lowest frequencies, depend on the mesh. The four-phonon rates are sampled at random, so the lifetime and share of a mode that is scattered mostly that way can be far off.", "Tunnelling between branches is in the conductivity, and is left out of the shares of the heat and of the medians.", "The 4f levels of Pr, which scatter phonons and hold heat in a real crystal, are left out.", "Wavevectors q are in the reciprocal axes of the conventional cell.", "The vibrations are calculated without spin–orbit coupling, which can shift them with such heavy atoms.", "Our tests of these vibrations against measurement had no crystal with a partly filled 4f shell in the core.", "The remaining notes are on the crystal's structure and ground state.", "Pr is calculated as trivalent, with its 4f electrons held in the core, so their moment and levels are left out. Its PAW file is pslibrary's, regenerated with an added f projector that was set by agreement with VASP.", "Pr's filled 4f level can really lie above the anions' bands, and narrow the gap greatly.", "The gap in r²SCAN is typically 20 to 30% too narrow, by our tests.", "With spin–orbit coupling a gap in r²SCAN is usually too narrow, so it needn't be nearer the real one than the gap without.", "The ground state's values with spin–orbit coupling are our DFT code's without it, plus the changes that VASP finds in r²SCAN, since our DFT code can't add it with our PAW files that hold 4f electrons in the core."], "caution": "Some of these results are doubtful; see the notes after them.", "structure": {"cell": {"a": 3.96, "c": 9.371}, "sites": [["Pr", "1a", 0, 0, 0], ["Bi", "2h", 0.5, 0.5, 0.2731], ["O", "4i", 0, 0.5, 0.1592], ["Br", "1b", 0, 0, 0.5]], "relaxed_in": "r²SCAN", "starting_structure": "a measured one from the Crystallography Open Database"}, "values": {"conductivity_W_per_m_K": 5.7, "conductivity_by_axis_W_per_m_K": {"a": 8.0, "b": 8.0, "c": 1.2}, "isotopically_pure_conductivity_W_per_m_K": 5.8, "conductivity_in_100_nm_grains_W_per_m_K": 4.2, "conductivity_by_axis_within_one_100_nm_grain_W_per_m_K": {"a": 5.9, "b": 5.9, "c": 0.71}, "frequency_below_which_heat_is_carried_in_100_nm_grains_cm-1": {"50%": 67, "90%": 302}, "percent_of_heat_by_the_lowest_three_branches_in_100_nm_grains": 53, "lattice_thermal_diffusivity_mm2_per_s": 2.9, "isochoric_heat_capacity_MJ_per_m3_K": 1.96, "heat_carriers": {"median_free_path_nm": 30, "median_speed_km_per_s": 2.1, "median_lifetime_ps": 15, "percent_of_heat_capacity_that_carries_half_the_heat": 2.7}, "heat_carriers_along_the_best_direction": {"median_speed_km_per_s": 1.8, "median_lifetime_ps": 14, "percent_of_heat_capacity_that_carries_half_the_heat": 1.9}, "heat_carriers_along_the_worst_direction": {"median_speed_km_per_s": 1.5, "median_lifetime_ps": 45, "percent_of_heat_capacity_that_carries_half_the_heat": 0.11}, "frequency_below_which_heat_is_carried_cm-1": {"50%": 54, "90%": 253}, "percent_of_heat_by_frequency_cm-1": {"0 to 50": 47, "50 to 100": 32, "100 to 150": 8, "150 to 200": 3, "200 to 250": 1, "250 to 300": 3, "300 to 350": 3, "over 350": 4}, "percent_of_heat_by_branch": {"1": 21, "2": 26, "3": 17, "4": 3, "5": 4, "6": 3, "7 to 24": 25}, "modes_that_carry_the_most_heat": [{"branch": 2, "at": "q = (1/15, 0, 0)", "equivalent_wavevectors": 4, "frequency_cm-1": 17, "speed_km_per_s": 2.9, "lifetime_ps": 130, "percent_of_heat": 3.2}, {"branch": 3, "at": "q = (1/15, 0, 0)", "equivalent_wavevectors": 4, "frequency_cm-1": 25, "speed_km_per_s": 4.4, "lifetime_ps": 44, "percent_of_heat": 2.5}, {"branch": 1, "at": "q = (1/15, 0, 1/5)", "equivalent_wavevectors": 8, "frequency_cm-1": 20, "speed_km_per_s": 2.0, "lifetime_ps": 85, "percent_of_heat": 2.2}, {"branch": 3, "at": "q = (1/15, 1/15, 1/5)", "equivalent_wavevectors": 8, "frequency_cm-1": 39, "speed_km_per_s": 3.9, "lifetime_ps": 24, "percent_of_heat": 1.8}, {"branch": 2, "at": "q = (2/15, 1/15, 1/5)", "equivalent_wavevectors": 16, "frequency_cm-1": 32, "speed_km_per_s": 2.4, "lifetime_ps": 36, "percent_of_heat": 1.8}, {"branch": 3, "at": "q = (1/15, 0, 1/5)", "equivalent_wavevectors": 8, "frequency_cm-1": 29, "speed_km_per_s": 3.2, "lifetime_ps": 28, "percent_of_heat": 1.8}, {"branch": 3, "at": "q = (1/15, 1/15, 0)", "equivalent_wavevectors": 4, "frequency_cm-1": 38, "speed_km_per_s": 4.3, "lifetime_ps": 36, "percent_of_heat": 1.8}, {"branch": 2, "at": "q = (1/15, 0, 1/5)", "equivalent_wavevectors": 8, "frequency_cm-1": 20, "speed_km_per_s": 2.5, "lifetime_ps": 47, "percent_of_heat": 1.8}], "heat_capacity_weighted_anharmonic_linewidth_percent_of_frequency": 3.1, "cubic_forces_at_classical_thermal_displacements_percent_of_harmonic": 16, "four_phonon_percent_of_heat_carrying_phonons_scattering": 15, "tunnelling_percent_of_conductivity": 4}, "ground_state": {"method": "r²SCAN", "program": "our DFT code", "energy_above_hull_meV_per_atom": 0, "magnetic_order_without_4f_moments": "none"}, "notes_on_the_results": {"notes": ["The conductivity would be 29% higher without four-phonon scattering, and unchanged in the relaxation-time approximation.", "Our own correction for the longest sound waves, which phono3py's mesh samples poorly, gives 7% of the conductivity.", "The grains' walls are taken to scatter every phonon. The conductivity in grains includes 0.21 W/(m K) of tunnelling, which was calculated again with the walls' scattering added to the modes' widths. The values by axis within one grain include tunnelling.", "Tunnelling isn't calculated again for the mean values without four-phonon scattering and with one isotope of each element, but is held at 0.21 W/(m K).", "By the fitted force constants, the lowest optical mode at Γ is 56 cm⁻¹, moving the atoms mostly perpendicular to c, with 97% of its kinetic energy on Bi; and the lowest mode of the waves that double the cell, at Z, is 20 cm⁻¹, moving the atoms mostly perpendicular to c, with 71% of its kinetic energy on Bi and 20% on Pr. Under 40 cm⁻¹ the fit can be off by tens of cm⁻¹, and can hide a weak instability. A mode can be low because its atoms are heavy, so these shares needn't show which atom is held most loosely.", "A separate calculation of its harmonic spectrum, by frozen waves, found no imaginary mode at its own wavevectors.", "The remaining notes are on the crystal's structure and ground state.", "The ground state's band edges weren't searched for again with spin–orbit coupling, so its gap with that may be too wide."]}, "run_times": {"this_property": ["Drawing of randomly displaced supercells: 1 s on 4 vCPUs (AMD EPYC).", "Our DFT code, r²SCAN single point, 66 runs: from 12 s (24 atoms, 12 k-points) to 33 s (40 atoms, 2×2×2 k-mesh) on 4 vCPUs (AMD EPYC), summing to 25 min.", "Our DFT code, r²SCAN single point, 28 runs: from 6 s (40 atoms, 10 k-points) to 27 s (40 atoms, 3×3×3 k-mesh) on 16 vCPUs (AMD EPYC), summing to 5.9 min.", "Our DFT code, r²SCAN DFPT permittivity and Born charges with their ground state (8 atoms, 100 k-points, 400-point k-mesh for the field's response in a reduced basis, 1,176-point k-mesh for the sum of the electric susceptibility): 2.1 min on 4 vCPUs (AMD EPYC).", "phono3py and FourPhonon, phonon Boltzmann transport with three-phonon scattering and randomly sampled four-phonon processes, after a fit of force constants to given forces (8 atoms, 1,125 three-phonon q-points): 2.4 min on 16 vCPUs (AMD EPYC).", "Together these used 4.0 vCPU-hours."]}}